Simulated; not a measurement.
{"formula": "Y2FeCoGe2C", "space_group": "Cm", "property": "plasma frequency and Fermi velocity", "method": {"name": "r²SCAN", "program": "The DFT code and BoltzTraP2 26.3.1", "known_error": "In our tests on 28 metals, its plasma frequencies missed the measured ones by 13% in the median and were mostly too high, most of all in the magnets Fe and FeSn, at 1.7 and 2.6 times the measured."}, "notes": ["BoltzTraP2 interpolated the bands from 1348 irreducible k-points. The sums over the Fermi surface are at 300 K, without spin–orbit coupling, averaged over magnetic domains. The plasma frequency is Drude's, unscreened. All electrons are taken to have one mean free path λ, which isn't calculated. Correlations that make electrons heavier are left out.", "These are the figures of the magnetic order that is given, and can change much with that order.", "The remaining notes are on the crystal's structure and ground state.", "r²SCAN puts the magnetic metals Cr, Fe and Co too low in energy beside many of their compounds, so one that has been made can seem unstable, most of all where that element is among its competing phases.", "r²SCAN can give a metal moments that are too large, or that the real one lacks, and can choose the wrong order."], "caution": "The crystal's structure or ground state is in some doubt; see the notes after the results.", "values": {"plasma_frequency_eV": 1.95, "rms_fermi_velocity_1e5_m_per_s": 2.34, "resistivity_times_mean_free_path_1e-16_ohm_m2": 34.0, "lowest_plasma_frequency_eV": 1.59, "highest_plasma_frequency_eV": 2.17, "resistivity_times_mean_free_path_along_best_axis_1e-16_ohm_m2": 27.9, "resistivity_times_mean_free_path_along_worst_axis_1e-16_ohm_m2": 47.4}, "structure": {"cell": {"a": 10.774, "b": 3.948, "c": 6.852, "beta": 128.64}, "sites": [["Y", "2a", 0, 0, 0], ["Y", "2a", 0.1152, 0, 0.5817], ["Fe", "2a", 0.363, 0, 0.2042], ["Co", "2a", 0.7505, 0, 0.38], ["Ge", "2a", 0.3945, 0, 0.584], ["Ge", "2a", 0.7185, 0, 0.9972], ["C", "2a", 0.5565, 0, 0.2911]], "relaxed_in": "r²SCAN", "starting_structure": "a calculated one from the Open Quantum Materials Database"}, "ground_state": {"method": "r²SCAN", "program": "dft", "energy_above_hull_meV_per_atom": 16, "magnetic_order": "antiferromagnetic"}, "notes_on_the_results": {"notes": ["The plasma frequency is 2.17 eV at 6° from the normal to the bc plane, 2.05 along b and 1.59 at 6° from c, with a root mean square of 1.95.", "The resistivity times λ is 27.9 × 10⁻¹⁶ Ω m² at 7° from the normal to the bc plane, 32.1 along b and 47.4 at 7° from c, with a harmonic mean of 34.0.", "The remaining notes are on the crystal's structure and ground state.", "In its magnetic order, a distortion strains the crystal by up to 0.2% and shifts atoms by up to 0.02 Å, which is averaged out in the structure that is given."]}, "run_times": {"this_property": ["r²SCAN single point with band energies, 7 runs (14 atoms, 480 k-points, spin-polarised): from 5.1 min (bands at 320 k-points) to 12 min (bands at 484 k-points) on 16 vCPUs, summing to 58 min.", "BoltzTraP2, band interpolation and Boltzmann transport, 3 runs (14 atoms, 12 bands): from 4 s (170 irreducible k-points) to 9 s (1,348 irreducible k-points) on 4 vCPUs (AMD EPYC), summing to 18 s.", "Together these used 15 vCPU-hours."]}}